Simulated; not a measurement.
{"formula": "Rb6AuI3Cl2", "space_group": "C2/m", "property": "orbital make-up of the electronic states", "method": {"name": "r²SCAN+rVV10, with Löwdin's projections of the states", "program": "our DFT code", "known_error": "In our tests on 61 crystals, our DFT code and VASP agreed within 0.05 eV on a centre and 1 point on a share nine times in ten, but another choice of orbitals often changes a share by 10 to 60% of itself, and typically moves a centre by 0.1 eV, or by 0.3 for an early metal's d and 0.7 for a metal's p."}, "notes": ["Our DFT code projects the states on free atoms' orbitals, made orthogonal by Löwdin's method, and our own script averages over energy, so counts and shares are approximate.", "A shell's centre is the mean energy of the middle 80% of its filled states, over all its element's atoms, and its marks are the means around their 10% and 90% points. Its count includes its share of the bonds, so a formally empty shell has one too.", "Energies are from the valence-band top, and states are counted down to −12 eV, or −17 for Rb 4p, I 5p and Cl 3p. A shell may have gaps between its marks, so its centre is a mean and needn't be a level. Weight in a distant band can pull a mark far out, and the centre too.", "The shares of the highest filled and the lowest empty state are means over any states that are degenerate with them. Those within 0.3 eV can differ, since a flatter band nearby can outweigh that state.", "These states are calculated without spin–orbit coupling, which would split Au 5d, I 5p and Rb 4p.", "The remaining notes are on the crystal's structure and ground state.", "In our tests on compounds of Rh, Ir, Pd, Pt or Au with oxygen or a halogen, the gap in r²SCAN+rVV10 was typically 30 to 50% narrower than HSE06's, which may itself be too wide.", "With spin–orbit coupling a gap in r²SCAN+rVV10 is usually too narrow, so it needn't be nearer the real one than the gap without."], "caution": "Some of these results are doubtful; see the notes after them.", "values": {"filled_shells": {"Rb 4p": {"electrons_per_atom": 6.0, "centre_eV": -9.69, "lower_mark_eV": -9.8, "upper_mark_eV": -9.5}, "Au 5d": {"electrons_per_atom": 10.0, "centre_eV": -1.02, "lower_mark_eV": -1.1, "upper_mark_eV": -0.9}, "I 5p": {"electrons_per_atom": 5.7, "centre_eV": -0.75, "lower_mark_eV": -1.1, "upper_mark_eV": -0.4}, "Cl 3p": {"electrons_per_atom": 5.8, "centre_eV": -1.76, "lower_mark_eV": -1.9, "upper_mark_eV": -1.6}}, "shares_within_0.3_eV_of_the_valence_band_top_percent": {"I 5p": 25, "Au 5d": 1, "the rest": 73}, "shares_within_0.3_eV_of_the_conduction_band_bottom_percent": {"I 5p": 3, "Cl 3p": 1, "the rest": 96}, "shares_of_the_highest_filled_state_percent": {"I 5p": 7, "Au 5d": 1, "the rest": 92}, "shares_of_the_lowest_empty_state_percent": {"I 5p": 2, "Cl 3p": 1, "the rest": 98}}, "structure": {"cell": {"a": 21.471, "b": 4.922, "c": 9.872, "beta": 103.16}, "sites": [["Rb", "4i", 0.1646, 0, 0.1044], ["Rb", "4i", 0.173, 0, 0.5683], ["Rb", "4i", 0.491, 0, 0.7561], ["Au", "2a", 0, 0, 0], ["I", "2c", 0, 0, 0.5], ["I", "4i", 0.336, 0, 0.1663], ["Cl", "4i", 0.3315, 0, 0.6631]], "relaxed_in": "r²SCAN+rVV10", "starting_structure": "a calculated one from the Alexandria database"}, "ground_state": {"method": "r²SCAN+rVV10", "program": "our DFT code", "energy_above_hull_meV_per_atom": 34, "magnetic_order": "none"}, "notes_on_the_results": {"notes": ["The highest energy at which Rb 4p holds most of the states is −9.43 eV, and the next band begins 7.45 eV above that.", "The rest of the states lies in shells that aren't named, such as most elements' outer s, or in no orbital, as between the atoms. At the valence-band top and conduction-band bottom it is so large that the named shells are a poor description. Most metals' empty p shells aren't projected on, so their neighbours' counts and shares take in part of that weight."]}, "run_times": {"this_property": ["Our DFT code, r²SCAN+rVV10 single point with density of states (12 atoms, 108 k-points, 864-point k-mesh for the density of states): 1.7 min on 16 vCPUs (Intel Xeon)."]}}